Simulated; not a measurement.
{"formula": "C14H14B2N2NiO8S4", "space_group": "P-1", "property": "effective masses", "method": {"name": "r²SCAN+rVV10 without spin–orbit coupling or phonons, as the bare bands' conductivity masses, averaged over each edge's carriers at 300 K", "program": "The DFT code and BoltzTraP2 26.3.1"}, "notes": ["A carrier's mass is the harmonic mean over directions.", "The distance to the next band is the least at one k-point, among the states within 0.1 eV of the edge.", "A density-of-states mass gives the effective density of states at 300 K, and can lie under the conductivity mass where a band isn't parabolic.", "Values are capped at 50 mₑ. A heavier mass is only rough, and the interpolation's noise can make it far too light.", "Coordinates of k are in the reciprocal axes of the conventional cell."], "caution": "Some of these results are doubtful; see the notes after them.", "values": {"electron_mass_mₑ": 15, "electron_masses_by_direction_mₑ": {"at 5° from a": 6.3, "at 9° from b": 33, "at 9° from the normal to the ab plane": "over 50"}, "electron_density_of_states_mass_mₑ": 7.0, "effective_density_of_conduction_states_at_300_K_per_cm3": 4.6e+20, "conduction_bottom_at": "zone-boundary point k = (0, 0.5, 0)", "distance_to_the_next_conduction_band_eV": 0.22, "hole_mass_mₑ": 6.4, "hole_masses_by_direction_mₑ": {"along a": 2.1, "at 6° from b": "over 50", "normal to the ab plane": "over 50"}, "hole_density_of_states_mass_mₑ": 7.2, "effective_density_of_valence_states_at_300_K_per_cm3": 4.9e+20, "valence_top_at": "zone-boundary point k = (0.5, −0.5, 0)", "distance_to_the_next_valence_band_eV": 0.5}, "structure": {"cell": {"a": 3.745, "b": 9.997, "c": 13.214, "alpha": 101.02, "beta": 96.79, "gamma": 96.03}, "sites": [["N", "2i", 0.0308, 0.4158, 0.7451], ["H", "2i", 0.1228, 0.8872, 0.674], ["H", "2i", 0.1567, 0.6473, 0.1283], ["H", "2i", 0.151, 0.5076, 0.7942], ["H", "2i", 0.2142, 0.4747, 0.6172], ["H", "2i", 0.2657, 0.3291, 0.3625], ["H", "2i", 0.37, 0.9307, 0.4241], ["H", "2i", 0.43, 0.879, 0.236], ["Ni", "1a", 0, 0, 0], ["B", "2i", 0.0146, 0.7567, 0.5394], ["C", "2i", 0.0754, 0.7324, 0.4216], ["C", "2i", 0.0675, 0.3922, 0.6438], ["C", "2i", 0.144, 0.6775, 0.2109], ["C", "2i", 0.2563, 0.831, 0.3769], ["C", "2i", 0.292, 0.8036, 0.2717], ["C", "2i", 0.358, 0.2546, 0.1716], ["C", "2i", 0.494, 0.2836, 0.073], ["O", "2i", 0.1764, 0.8774, 0.6029], ["O", "2i", 0.2024, 0.3436, 0.4337], ["O", "2i", 0.2906, 0.6122, 0.9211], ["O", "2i", 0.4485, 0.3422, 0.2529], ["S", "2i", 0.0915, 0.1013, 0.1628], ["S", "2i", 0.3436, 0.1647, 0.9603]], "relaxed_in": "r²SCAN+rVV10", "starting_structure": "a measured one from the Crystallography Open Database"}, "ground_state": {"method": "r²SCAN+rVV10", "program": "dft", "energy_above_hull_meV_per_atom": 224, "magnetic_order": "none"}, "notes_on_the_results": {"notes": ["Electrons, whose edge lies at the zone-boundary point k = (0, 0.5, 0): 6.28 mₑ at 5° from a, 33.0 at 9° from b and 76 at 9° from the normal to the ab plane, with a harmonic mean of 14.8. Their density-of-states mass, with all bands and valleys, is 6.99 mₑ. At the edge's own wavevector, the next band lies 0.26 eV higher. Among the states within 0.1 eV of the edge, that vertical distance falls to about 0.22 eV.", "Holes, whose edge lies at the zone-boundary point k = (0.5, −0.5, 0): 2.13 mₑ along a, 1000 at 6° from b and 3900 normal to the ab plane, with a harmonic mean of 6.38. Their density-of-states mass, with all bands and valleys, is 7.23 mₑ. At the edge's own wavevector, the next band lies 0.65 eV lower. Among the states within 0.1 eV of the edge, that vertical distance falls to about 0.50 eV.", "The gap of these bands, 0.97 eV, is well under HSE06's with spin–orbit coupling, 2.30, so their edges may be other states than the real ones, or have other shapes.", "The remaining notes are on the crystal's structure and ground state.", "Its volume ends 6% smaller than in the measured structure from which it began. The calculation leaves out thermal and zero-point expansion.", "In our tests on crystals of molecules, so narrow a gap in r²SCAN+rVV10 was typically 40 to 50% narrower than HSE06's."], "on_the_method": {"known_error": "We have no test on crystals of molecules or on bands as narrow as its electrons' and holes', whose masses depend strongly on the functional, and whose real carriers often hop as small polarons."}}, "run_times": {"this_property": ["r²SCAN+rVV10 single point with band energies, 5 runs (45 atoms, 56 k-points): from 14 s (bands at 1 k-point) to 44 s (bands at 320 k-points) on 16 vCPUs (AMD EPYC), summing to 2.5 min.", "BoltzTraP2, band interpolation and Boltzmann transport (45 atoms, 5 bands, 319 irreducible k-points): 3 s on 4 vCPUs (AMD EPYC).", "Together these used 39 vCPU-minutes."]}}